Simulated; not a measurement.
{"formula": "Rb2AgCuCl6", "space_group": "I4/mmm", "property": "Bader charges", "method": {"name": "r²SCAN+U+rVV10 (U = 3 eV on Cu), with Bader's analysis of the density", "program": "our DFT code", "known_error": "In our tests on over 100 crystals, our DFT code's and VASP's mean charges of an element differed by 0.01 e in the median, and by about 0.3 e at most, in perchlorates, where our DFT code's match a calculation with all the electrons."}, "notes": ["A Bader charge is not an oxidation state: in a salt it's usually smaller, and in an alloy it also counts how the atoms share the space.", "Our own script averages the atoms' charges, and gives any maximum of the density on a bond between two like atoms of a non-metal or metalloid to those atoms.", "Electrons between the atoms, as in an electride, count as an atom's unless the density has a maximum there.", "The remaining notes are on the crystal's structure and ground state.", "r²SCAN+U+rVV10 can choose the wrong magnetic order, or give one to a crystal that really has none."], "caution": "The crystal's structure or ground state is in some doubt; see the notes after the results.", "structure": {"cell": {"a": 6.956, "c": 10.167}, "sites": [["Rb", "4d", 0, 0.5, 0.25], ["Ag", "2a", 0, 0, 0], ["Cu", "2b", 0, 0, 0.5], ["Cl", "4e", 0, 0, 0.2382], ["Cl", "8h", 0.2671, 0.2671, 0]], "relaxed_in": "r²SCAN+U+rVV10 (U = 3 eV on Cu)", "starting_structure": "a calculated one from the Alexandria database"}, "values": {"mean_charges_e": {"Rb": 0.88, "Ag": 0.82, "Cu": 0.94, "Cl": -0.59}, "mean_basin_volumes_Å3": {"Rb": 26.9, "Ag": 15.9, "Cu": 10.4, "Cl": 27.6}}, "ground_state": {"method": "r²SCAN+U+rVV10", "program": "our DFT code", "energy_above_hull_meV_per_atom": 9, "magnetic_order": "antiferromagnetic"}, "notes_on_the_results": {"notes": ["The remaining notes are on the crystal's structure and ground state.", "In its magnetic order, a distortion strains the crystal by up to 1.2% and shifts atoms by up to 0.06 Å, which is averaged out in the structure that is given.", "The crystal comes out as a metal with its U, which suits insulators: a U favours moments, and an order of charges or orbitals that would open a gap can be missed."]}, "run_times": {"this_property": ["Our DFT code, r²SCAN+U+rVV10 single point with Bader charges (20 atoms, 216 k-points, spin-polarised): 95 s on 16 vCPUs (Intel Xeon)."]}}